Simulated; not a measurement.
{"formula": "La2MoO6", "space_group": "I4_1/acd", "property": "point defect", "of": {"defect": "F on O's site", "site": ["O", "16e", 0.2439, 0, 0.25]}, "method": {"name": "HSE06 supercell at one k-point, with the atoms held where r²SCAN left them after a search in PBEsol, and corrected for its size", "program": "VASP 6.6.1, with our DFT code for the band gap and the permittivities, and pydefect 0.10.1 for the correction", "known_error": "Twenty donors' levels were 0.13 eV from measured ones on average, but the eight deeper than 0.1 eV were 0.3 off and the worst 1.2."}, "notes": ["Charges from +1 to −1 were calculated, in a supercell of 144 atoms whose images lie 11.6 Å apart. There, at one mean-value k-point, away from Γ, VASP relaxed nine defect structures with PBEsol, and then, with r²SCAN, the best at each charge that the defect held. A relaxation stops, often at its first step in the second functional, once it is predicted to gain under 4 meV more in the first or 8 meV in the second, and that gain is counted. One that runs out of steps may have up to 50 meV left. The size correction (after Kumagai and Oba) uses a static permittivity of 13.6 to 15.5 by axis. Of two sites it is on the one that is lowest at a charge of +1, by 1.06 eV in PBEsol. Its other charges were started only there, and on another site its levels may differ.", "Only the nearest neighbours are listed, so longer bonds may be left out.", "In such a compound of Mo, HSE06's gap may be too wide as well as too narrow, and the levels' depths err with it.", "The remaining notes are on the crystal's structure and ground state.", "In a wide-gap oxide of Ti, V, Nb, Ta, Mo or W, the gap in r²SCAN is typically 0 to 15% below the measured edge of absorption, by our tests."], "caution": "Some of these results are doubtful; see the notes after them.", "values": {"host_band_gap_eV": 4.0, "stable_charges": null, "transition_levels": [{"charges": "+1/0", "above_valence_band_eV": null, "below_conduction_band_eV": null}]}, "structure": {"origin_choice": 2, "cell": {"a": 5.8, "c": 32.116}, "sites": [["La", "16d", 0, 0.25, 0.0385], ["Mo", "8a", 0, 0.25, 0.375], ["O", "16e", 0.2439, 0, 0.25], ["O", "32g", 0.1667, 0.0816, 0.8398]], "relaxed_in": "r²SCAN", "starting_structure": "a calculated one from the Materials Project"}, "ground_state": {"method": "r²SCAN", "program": "our DFT code", "energy_above_hull_meV_per_atom": 0, "magnetic_order": "none"}, "notes_on_the_results": {"notes": ["VASP then ran HSE06 on two of the defect's structures and on the perfect cell, with the atoms held. Those are the states that were stable in r²SCAN or might become so, and the hybrid hasn't tested any other charge. The valence-band top is the perfect cell's highest level, moved by r²SCAN's step from its k-point to the true top, and the gap of 4.0 eV is HSE06's by our DFT code.", "The study in r²SCAN has these doubts. An electron traps itself beside it by 0.92 eV, and in the perfect crystal by 0.80 eV, so the defect hardly binds it, and the energy and levels at a charge of 0 aren't counted. The hybrid ran only on its structures, so a level beside a charge of 0 isn't settled here either.", "As the Fermi level rises through the gap, the defect's charge seems to go from +1 to 0. (+1/0) isn't settled: at a charge of 0, the study in r²SCAN, with self-interaction taken out, traps its electron, and the hybrid binds it less than that study does, and by under 0.6 eV if at all, on a structure from that study. It isn't known whether the defect can turn negative.", "Counting from the valence-band top, the study from r²SCAN's energies, in the same gap, has (+1/0) at 3.08 eV. That study's energy at a charge of 0 isn't plain r²SCAN's, whose self-interaction tends to spread a carrier. The trapped electron's energy is taken from its orbital, as calculated in the same structure without that carrier. Not all of that study's levels are settled.", "At a charge of +1, it has 4 La at 2.50 to 2.55 Å and 6 O at 2.84 to 2.90 Å, where O had 4 La at 2.37 to 2.42 Å and 6 O at 2.90 to 2.97 Å.", "With self-interaction taken out, the study in r²SCAN traps an electron 0.92 eV from the conduction-band bottom, at a charge of 0. Methods can differ by half an eV or more on such a carrier, even on one structure.", "At a charge of −1 the extra electrons spread widely from each of the search's usual starting structures that settled in PBEsol, whose conduction band lies too low. So three distorted starting structures were relaxed again at a k-point where that band lies 0.16 eV higher. None gave a settled structure with those electrons localised in the gap. A DX centre isn't ruled out.", "These further numbers aren't settled. A state at a charge of 0 isn't counted, since a carrier is bound less than in r²SCAN with its self-interaction taken out. If it is counted, then by HSE06's own states, at +1 and 0, (+1/0) lies 0.42 eV below the conduction-band bottom.", "No starting structure put a second electron into the first one's distortion, so a state with two may lie lower than any here, which would deepen its level or add one."]}, "run_times": {"this_property": ["Our DFT code, r²SCAN single point (36 atoms, 25 k-points): 23 s on 4 vCPUs (AMD EPYC).", "Our DFT code, HSE06 single point with band energies (36 atoms, 25 k-points, bands at 3 k-points): 5.9 min on 16 vCPUs (AMD EPYC).", "Our DFT code, r²SCAN single point with band energies (36 atoms, 49 k-points, bands at 4 k-points): 15 s on 16 vCPUs (AMD EPYC).", "Our DFT code, r²SCAN DFPT Γ-point phonons, permittivity and Born charges with their ground state (36 atoms, 25 k-points, further k-points of its own for the field's response): 2.3 min on 16 vCPUs (AMD EPYC).", "pydefect, finite-size charge corrections, 12 runs: 3 to 4 s each on 4 vCPUs, summing to 38 s.", "Its runs, timed or not, include those on the perfect crystal, and the semilocal search for the defect's structures."]}}